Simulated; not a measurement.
{"formula": "Ba3Sr6In", "space_group": "P2_1/m", "property": "orbital make-up of the electronic states", "method": {"name": "r²SCAN, with Löwdin's projections of the states", "program": "our DFT code", "known_error": "In our tests on 61 crystals, our DFT code and VASP agreed within 0.05 eV on a centre and 1 point on a share nine times in ten, but another choice of orbitals often changes a share by 10 to 60% of itself, and typically moves a centre by 0.1 eV, or by 0.3 for an early metal's d and 0.7 for a metal's p."}, "notes": ["Our DFT code projects the states on free atoms' orbitals, made orthogonal by Löwdin's method, and our own script averages over energy, so counts and shares are approximate.", "A shell's centre is the mean energy of the middle 80% of its filled states, over all its element's atoms, and its marks are the means around their 10% and 90% points. Its count includes its share of the bonds, so a formally empty shell has one too.", "Energies are from the Fermi level, and states are counted down to −17 eV. A shell may have gaps between its marks, so its centre is a mean and needn't be a level. Weight in a distant band can pull a mark far out, and the centre too.", "Densities of states are of both spins, and are converged to about 5%, except beside narrow peaks and in dips. Those at the Fermi level are averaged over about 0.1 eV, so beside a steep edge they take in its tail.", "The rest of the states lies in shells that aren't named, such as most elements' outer s, or in no orbital, as between the atoms. Most metals' empty p shells aren't projected on, so their neighbours' counts and shares take in part of that weight.", "The empty d shells of Ba and Sr are projected on for the shares, and not for the counts.", "The d shells of Ba and Sr are wide enough to take in part of the neighbours' states, so their weight at the Fermi level can be too high.", "These states are calculated without spin–orbit coupling, which would split Ba 5p and In 5p."], "caution": "The crystal's structure or ground state is in some doubt; see the notes after the results.", "structure": {"cell": {"a": 14.611, "b": 4.278, "c": 17.653, "beta": 93.52}, "sites": [["Ba", "2e", 0.0308, 0.25, 0.2955], ["Ba", "2e", 0.1062, 0.25, 0.0784], ["Ba", "2e", 0.4376, 0.25, 0.8113], ["Sr", "2e", 0.2253, 0.25, 0.6605], ["Sr", "2e", 0.3774, 0.25, 0.0394], ["Sr", "2e", 0.5501, 0.25, 0.4138], ["Sr", "2e", 0.6909, 0.25, 0.6969], ["Sr", "2e", 0.812, 0.25, 0.1239], ["Sr", "2e", 0.8714, 0.25, 0.5162], ["In", "2e", 0.3113, 0.25, 0.4658]], "relaxed_in": "r²SCAN", "starting_structure": "a calculated one from the Alexandria database"}, "values": {"filled_shells": {"Ba 5p": {"electrons_per_atom": 6.0, "centre_eV": -14.76, "lower_mark_eV": -15.0, "upper_mark_eV": -14.6}, "In 5s": {"electrons_per_atom": 1.7, "centre_eV": -5.0, "lower_mark_eV": -5.6, "upper_mark_eV": -2.5}, "In 5p": {"electrons_per_atom": 3.4, "centre_eV": -0.96, "lower_mark_eV": -2.1, "upper_mark_eV": -0.2}}, "states_at_the_fermi_level_per_eV_per_atom": 0.58, "mean_states_per_eV_per_atom_in_ranges_from_the_fermi_level": {"−1.5 to 0 eV": 0.91, "−0.3 to 0 eV": 0.95, "0 to 0.3 eV": 0.86, "0 to 1.5 eV": 1.46}, "shares_at_the_fermi_level_percent": {"Sr 4d": 43, "Ba 5d": 31, "In 5p": 10, "the rest": 16}, "states_at_the_fermi_level_per_eV_per_atom_of_its_element": {"Ba 5d": 0.59, "Sr 4d": 0.41, "In 5s": 0.028, "In 5p": 0.6}}, "ground_state": {"method": "r²SCAN", "program": "our DFT code", "energy_above_hull_meV_per_atom": 73, "magnetic_order": "ferrimagnetic", "kind_of_order_is_decided_in_this_method": false}, "notes_on_the_results": {"notes": ["Within 1.5 eV of the Fermi level the density of states, per eV and atom and averaged over about 0.1 eV, is highest (1.93) at +0.75 eV. Within 1.5 eV of the Fermi level it is lowest (0.57) at the lower end of that range.", "The remaining notes are on the crystal's structure and ground state.", "The magnetic order is undecided, since a rougher run with opposed spins, which are slight within the atomic spheres, ended near or below parallel spins and wasn't followed up. DFT often gives a metal weak moments that the real one lacks, so this one's may not be real.", "In its magnetic order, a distortion shifts atoms by up to 0.08 Å, which is averaged out in the structure that is given."]}, "run_times": {"this_property": ["Our DFT code, r²SCAN single point with density of states, with its SCF unconverged, 2 runs (20 atoms, 72 k-points, 300-point k-mesh for the density of states, spin-polarised): 28 to 32 min each on 16 vCPUs (Intel Xeon).", "Our DFT code, r²SCAN single point with density of states, 2 runs (20 atoms, 72 k-points, 300-point k-mesh for the density of states, spin-polarised): 44 to 48 min each on 32 vCPUs (Intel Xeon).", "Together these used 65 vCPU-hours.", "Of these, the runs added for the analysis of the shells (methods run: r²SCAN) used 33 vCPU-hours.", "Of these, the runs added for the analysis of the Fermi level (methods run: r²SCAN) used 32 vCPU-hours.", "A calculation may also rest on runs that weren't added for it."]}}